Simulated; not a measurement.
{"formula": "CoZrSbO6", "space_group": "P4_2nm", "property": "a calculation that gave no result", "of": {"calculation": "magnetocrystalline anisotropy", "settings": {"functional": "r2SCAN", "self-consistent": false}}, "method": {"name": "magnetocrystalline anisotropy, for the crystal as relaxed in r²SCAN+U (U = 2.3 eV on Co)", "program": "dft"}, "notes": ["The remaining notes are on the crystal's structure and ground state.", "In our tests on oxides, the gap in r²SCAN with a U missed measured ones by 0.5 eV on average, and was about as often too wide as too narrow.", "r²SCAN+U can choose the wrong magnetic order, or give one to a crystal that really has none."], "structure": {"cell": {"a": 4.704, "c": 9.405}, "sites": [["Co", "2a", 0, 0, 0], ["Zr", "2a", 0, 0, 0.3307], ["Sb", "2a", 0, 0, 0.6681], ["O", "4c", 0.1878, 0.1878, 0.832], ["O", "4c", 0.2008, 0.2008, 0.5089], ["O", "4c", 0.2029, 0.2029, 0.1654]], "relaxed_in": "r²SCAN+U (U = 2.3 eV on Co)", "starting_structure": "a calculated one from the Alexandria database"}, "ground_state": {"method": "r²SCAN+U", "program": "dft", "energy_above_hull_meV_per_atom": 79, "magnetic_order": "antiferromagnetic", "kind_of_order_is_decided_in_this_method": false}, "notes_on_the_results": {"notes": ["The anisotropy is not settled, since the spins' response to spin–orbit coupling comes out unstable. An unstable response may be the method's fault, or the calculated collinear order may be no minimum."]}, "run_times": {"this_calculation": ["r²SCAN single point with force-theorem magnetic anisotropy, stopped by an error, 3 runs (36 atoms, 45 k-points, spin-polarised): 2.6 to 3.2 min each on 16 vCPUs (AMD EPYC), summing to 8.8 min."]}}